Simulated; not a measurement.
{"formula": "Co3B", "space_group": "I-4", "property": "relaxed structure and formation energy", "method": {"name": "r²SCAN", "program": "dft", "known_error": "On magnetic metals in our tests, it missed measured formation enthalpies by 0.08 eV per atom and volumes by 2% on average. Its competing phases and elements may have used any of our builds. Put on one zero, their energies agreed within 0.13 meV per atom in nine of ten, but about one magnetic run in fifty ended in another state."}, "notes": ["A learned potential took the relaxation's first steps, and DFT finished it. No distortion of lower symmetry was looked for, except any that an order of spins or orbitals brings, so the crystal may be unstable against one.", "The hull is built from a list of measured and predicted phases of these elements, in the same method. Most of those were relaxed by a learned potential and then loosely by DFT, which in a few left the potential's cell as it was.", "In our tests the cohesive energies of 22 transition metals missed by 0.4 eV per atom on average, and a compound carries its elements' errors in proportion.", "The states at the Fermi level are averaged over about 0.1 eV.", "A label such as Co1 counts that element's sites, in the structure's order.", "r²SCAN puts the magnetic metals Cr, Fe and Co too low in energy beside many of their compounds, so one that has been made can seem unstable, most of all where that element is among its competing phases. In our tests, the formation energies of CoSb, Co₂P, Zr₂Co, HfCo₂, FeGe, FeSi and Cr₃Si lay about 0.1 to 0.2 eV per atom above measured ones, but those of Pt's alloys with Cr or Fe (CrPt₃, FePt, FePt₃ and Fe₃Pt) lay about as far below.", "r²SCAN can give a metal moments that are too large, or that the real one lacks, and can choose the wrong order."], "values": {"formation_energy_eV_per_atom": -0.105, "energy_above_hull_meV_per_atom": 38, "cohesive_energy_eV_per_atom": 5.2, "band_gap_eV": 0.0, "states_at_fermi_level_per_eV_per_atom": 0.72, "unenhanced_sommerfeld_coefficient_mJ_per_K2_per_mol_of_atoms": 1.69, "density_g_per_cm3": 8.49, "volume_Å3_per_atom": 9.18, "magnetic_order": "ferromagnetic", "kind_of_order_is_decided_in_this_method": true, "net_moment_μB_per_formula_unit": 4.52, "dimensions_of_bonding": 3, "is_polar": false, "nearest_neighbours_Å": {"Co–B": 2.1}, "neighbours": {"Co1": "4 B (1 at 2.13, 2 at 2.14 and 1 at 2.16 Å) and 10 Co at 2.36 to 2.78 Å", "Co2": "2 B at 2.12 and 2.18 Å and 12 Co at 2.31 to 2.68 Å", "Co3": "3 B (1 at 2.10, 1 at 2.15 and 1 at 2.28 Å) and 10 Co at 2.36 to 2.64 Å", "B": "9 Co at 2.10 to 2.28 Å"}, "lowest_mixture_of_other_formulas": [{"formula": "CoB", "space_group": "Pnma", "share_of_atoms": 0.5, "formation_energy_eV_per_atom": -0.287, "structure_is_from": "the Materials Project"}, {"formula": "Co", "share_of_atoms": 0.5}], "energy_above_that_mixture_meV_per_atom": 38}, "measured": ["Measured on Co3B (Pnma): Sommerfeld coefficient 5.287 mJ/(K²·mol of atoms).", "Measured on Co3B (Pnma): band gap 0 eV (a metal, no gap).", "Measured on Co3B (orthorhombic, Pnma): density 8.13 g/cm³ (theoretical density).", "Measured on Co3B (Pnma): density 8.131 g/cm³ (X-ray).", "Measured on Co3B (Fe3C type, Pnma): saturation moment per atom 0.833 μB.", "Measured on Co3B (Pnma): saturation moment per atom 0.84 μB (printed per 3d atom).", "Measured on Co3B (Pnma): volume 9.54 Å³/atom (diffraction)."], "structure": {"cell": {"a": 8.423, "c": 4.139}, "sites": [["Co", "8g", 0.0275, 0.1401, 0.2343], ["Co", "8g", 0.0835, 0.6088, 0.006], ["Co", "8g", 0.1743, 0.7183, 0.5054], ["B", "8g", 0.0405, 0.2059, 0.7374]], "relaxed_in": "r²SCAN", "before_relaxation": {"source": "a guess, made by putting other elements into another crystal's structure, and relaxing or resizing it with learned potentials", "space_group": "I-4", "cell": {"a": 8.405, "c": 4.162}, "sites": [["Co", "8g", 0.0216, 0.1413, 0.2385], ["Co", "8g", 0.0853, 0.6059, 0.0098], ["Co", "8g", 0.1802, 0.7148, 0.5109], ["B", "8g", 0.0335, 0.208, 0.7353]]}}, "notes_on_the_results": {"notes": ["The formation energy is relative to ferromagnetic fcc Co (lower in r²SCAN than its usual form) and α-rhombohedral B.", "Another structure of this formula, a measured one (COD 1008999) in space group Pnma, lies 2 meV per atom below the crystal, which counts as a tie, and has nearly the same volume.", "The relaxed crystal is itself among the listed phases, one built by analogy with a form of Fe₃B."]}, "run_times": {"relaxation_and_ground_state": ["The learned potential PET-OMat, first guess at the structure, which DFT may not use (16 atoms): 11 s on 4 vCPUs (Intel Xeon).", "r²SCAN single point, 2 runs (16 atoms): 18 s (320 k-points, light settings) and 23 s (81 k-points, spin-polarised) on 4 vCPUs (AMD EPYC).", "r²SCAN single point, 19 runs (spin-polarised): from 14 s (16 atoms, 320 k-points, light settings) to 56 s (32 atoms, 160 k-points, light settings) on 16 vCPUs (AMD EPYC), summing to 10 min.", "r²SCAN relaxation, 4 runs (spin-polarised): from 39 s (16 atoms, 320 k-points, 7 steps) to 73 s (32 atoms, 160 k-points, 6 steps) on 16 vCPUs (AMD EPYC), summing to 3.8 min.", "r²SCAN single point with band energies (16 atoms, 648 k-points, bands at 201 k-points, spin-polarised): 52 s on 16 vCPUs (AMD EPYC).", "Together these used 4.0 vCPU-hours."]}}